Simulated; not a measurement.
{"material": "amorphous Si₅₇B₂₄Al₁₉ oxide", "nominal_atomic_percent": {"Al": 6.82, "B": 8.62, "O": 64.09, "Si": 20.47}, "how_its_cells_were_made": "The learned potential PET-MAD-S 1.6 cooled 6 melts of about 103 atoms (starting temperature 4100 to 4500 K) at 110 to 120 K/ps, with its pressure corrected to DFT's, to 45% of their starting temperature, and then to 300 K in a few ps. VASP, in r²SCAN+rVV10 without spin, then relaxed each glass's atoms and volume at 0 K. Springs kept the hot anions from pairing. So fast a quench leaves more disorder than a real glass has, and the composition may really crystallise or unmix.", "cell": "Number 3 of 6. One cell's values scatter about the glass's.", "atoms_in_the_cell": {"Al": 7, "B": 9, "O": 66, "Si": 21}, "structure": {"method": "A learned potential's quench, last relaxed in r²SCAN+rVV10 by our DFT code.", "cubic_cell_side_angstrom": 11.317, "positions_angstrom": {"Al": [[8.48, 0.85, 0.16], [3.55, 1.18, 10.29], [1.21, 3.72, 3.64], [7.86, 3.85, 7.39], [10.41, 6.52, 9.96], [6.54, 9.74, 10.17], [9.2, 9.14, 0.02]], "B": [[5.82, 1.04, 11.17], [8.07, 5.06, 9.81], [9.36, 3.31, 0.63], [3.31, 1.79, 2.6], [0.08, 4.41, 0.02], [5.36, 8.96, 5.8], [3.14, 2.87, 4.85], [5.45, 2.91, 1.48], [3.73, 7.35, 6.7]], "O": [[1.41, 4.72, 2.29], [7.71, 9.53, 8.91], [2.59, 9.05, 8.29], [2.64, 6.63, 6.27], [7.28, 8.72, 0.15], [7.47, 2.36, 8.25], [6.62, 8.35, 2.76], [5.27, 1.67, 9.85], [2.44, 2.26, 11.03], [9.83, 4.11, 6.68], [4.29, 8.13, 5.73], [0.26, 5.82, 0.28], [10.61, 10.56, 6.14], [2.09, 2.35, 8.53], [8.97, 2.42, 11.01], [11.08, 3.25, 4.43], [1.12, 4.68, 7.08], [0.04, 6.83, 2.92], [4.98, 9.21, 9.72], [0.75, 8.71, 4.72], [2.39, 4.28, 4.89], [9.25, 5.34, 10.44], [6.99, 4.72, 10.61], [9.28, 1.66, 5.83], [10.48, 10.78, 3.6], [2.73, 11.16, 9.7], [3.11, 0.46, 2.4], [0.1, 1.37, 10.01], [9.74, 8.37, 4.58], [1.84, 0.04, 7.25], [7.86, 10.51, 3.6], [3.36, 9.46, 1.17], [10.73, 6.26, 8.26], [0.65, 3.99, 10.16], [8.92, 0.7, 1.8], [6.89, 0.11, 10.89], [6.11, 0.02, 8.1], [2.67, 2.07, 5.9], [4.55, 0.34, 0.23], [4.52, 3.06, 4.83], [7.95, 5.14, 8.47], [5.53, 10.65, 2.32], [5.85, 4.19, 1.63], [10.71, 3.6, 0.84], [9.37, 9.4, 1.69], [2.3, 7.1, 1.52], [4.99, 7.45, 0.92], [2.48, 2.41, 3.55], [3.95, 4.5, 6.92], [5.01, 2.23, 7.33], [0.33, 10.23, 9.11], [4.21, 7.24, 7.99], [9.69, 0.51, 8.23], [6.23, 2.02, 0.76], [9.53, 10.88, 10.66], [8.47, 3.97, 1.45], [6.6, 4.04, 6.22], [10.16, 8.08, 10.5], [8.07, 10.75, 6.48], [7.35, 6.34, 1.34], [0.22, 2.06, 6.8], [11.03, 6.21, 5.52], [6.14, 8.99, 6.9], [4.26, 2.54, 2.02], [3.08, 7.66, 10.45], [5.6, 9.79, 4.75]], "Si": [[1.74, 1.64, 7.1], [11.07, 7.41, 4.41], [5.1, 3.49, 6.3], [3.44, 7.9, 0.69], [10.74, 9.7, 4.78], [10.47, 2.77, 5.83], [1.0, 6.17, 1.78], [1.85, 10.44, 8.59], [6.55, 7.71, 1.29], [9.17, 10.68, 2.64], [9.44, 0.24, 6.66], [7.19, 4.79, 0.91], [10.98, 5.42, 6.95], [4.12, 10.81, 1.59], [6.44, 9.83, 3.39], [1.26, 2.49, 9.96], [3.78, 8.32, 9.13], [7.07, 10.12, 7.57], [6.07, 1.61, 8.35], [2.53, 5.04, 6.36], [10.59, 0.07, 9.5]]}}, "density": {"method": "The volume that VASP's r²SCAN+rVV10 gave after the learned potential's quench.", "known_error": "It was 4% from the measured density (root mean square) in 45 oxide glasses and dense films.", "g_per_cm3": 2.21}, "thermal_conductivity": {"method": "Calculated by the harmonic theory of Allen and Feldman, in r²SCAN+rVV10 without spin, by our plane-wave PAW DFT code. That relaxed the cell's atoms again at its volume, to 0.003 eV/Å, and found its force constants by perturbation theory, at 500 eV and Γ. They were interpolated to 4×4×4 wavevectors, with the long-ranged forces of the Born charges. A mode's diffusivity sums its couplings to the others by the heat flux, and we gave that sum's delta function a Gaussian's standard deviation of 1.6 meV, which is four spacings of the lower half of the modes. The modes have Bose–Einstein statistics, and the structure is frozen at every temperature. Anharmonicity, the long free paths of sound waves, any electrons' heat and a film's interfaces are left out.", "known_error": "It usually reads low, and it failed its check on films. For about 55 bulk oxide glasses at room temperature, it gave a median 0.8 of the measured value, and 0.65 to 1.1 for eight in ten. About a quarter of those were measured as diffusivities, which we multiplied by our own heat capacities. For 19 oxide and nitride films the median was 0.8 too, but that range was 0.5 to 1.6, and it predicted the changes between one laboratory's films no better than assuming none. In–Zn and In–Ga–Zn oxides read 0.45 to 0.75, and no oxide of Hf or Zr could be checked. Other temperatures are nearly unchecked, and the cold values can be much lower still, as Si₃N₄'s was at 100 K.", "at_300_k_w_per_m_k": 0.774, "along_x_y_and_z_at_300_k_w_per_m_k": [0.768, 0.795, 0.758], "by_temperature_w_per_m_k": {"100 K": 0.364, "150 K": 0.517, "200 K": 0.627, "250 K": 0.71, "300 K": 0.774, "400 K": 0.863, "500 K": 0.921, "600 K": 0.958}}, "dielectric_response": {"method": "Perturbation theory in r²SCAN+rVV10 by our DFT code, on a shifted 2×2×2 mesh, with the ions' part from the harmonic modes at Γ. One soft mode can dominate that part in a cell.", "known_error": "These weren't themselves checked against measurements. In 356 oxide cells both constants were a median 2% above those of a method in VASP, whose static constant erred by about 25% against measured oxides. That one was 1.6 to 1.8 times too high for five of nine films with much La or Zr, and only 0.4 to 0.6 of the four highest measured constants, those of Nb₂O₅, SrTa₂O₆, LaLuO₃ and a bismuth borate.", "electronic_dielectric_constant": 2.19, "static_dielectric_constant": 4.3, "mean_born_charges_e": {"Al": 2.66, "B": 2.27, "O": -1.6, "Si": 3.15}}, "run_times": ["r²SCAN+rVV10 relaxation, perturbation theory with a field and Allen–Feldman sums in our DFT code (103 atoms): 535 s on 16 vCPUs (AMD EPYC)."]}